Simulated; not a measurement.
{"formula": "Pt4GeSi3", "space_group": "Pm", "property": "plasma frequency and Fermi velocity", "method": {"name": "r²SCAN", "program": "The DFT code and BoltzTraP2 26.3.1", "known_error": "In our tests on 28 metals, its plasma frequencies missed the measured ones by 13% in the median and were mostly too high, most of all in the magnets Fe and FeSn, at 1.7 and 2.6 times the measured."}, "notes": ["BoltzTraP2 interpolated the bands from 462 irreducible k-points. The sums over the Fermi surface are at 300 K, without spin–orbit coupling. The plasma frequency is Drude's, unscreened. All electrons are taken to have one mean free path λ, which isn't calculated. Correlations that make electrons heavier are left out."], "values": {"plasma_frequency_eV": 4.56, "rms_fermi_velocity_1e5_m_per_s": 7.36, "resistivity_times_mean_free_path_1e-16_ohm_m2": 18.3, "lowest_plasma_frequency_eV": 4.15, "highest_plasma_frequency_eV": 4.79, "resistivity_times_mean_free_path_along_best_axis_1e-16_ohm_m2": 16.3, "resistivity_times_mean_free_path_along_worst_axis_1e-16_ohm_m2": 21.6}, "structure": {"cell": {"a": 5.665, "b": 3.627, "c": 6.008, "beta": 90.14}, "sites": [["Pt", "1a", 0, 0, 0], ["Pt", "1a", 0.4933, 0, 0.8995], ["Pt", "1b", 0.0166, 0.5, 0.4003], ["Pt", "1b", 0.5035, 0.5, 0.5235], ["Ge", "1a", 0.6855, 0, 0.2916], ["Si", "1a", 0.1851, 0, 0.6217], ["Si", "1b", 0.3231, 0.5, 0.1217], ["Si", "1b", 0.8233, 0.5, 0.7856]], "relaxed_in": "r²SCAN", "starting_structure": "a calculated one from the Open Quantum Materials Database"}, "ground_state": {"method": "r²SCAN", "program": "dft", "energy_above_hull_meV_per_atom": 11, "magnetic_order": "none"}, "notes_on_the_results": {"notes": ["The plasma frequency is 4.79 eV at 7° from a, 4.71 along b and 4.15 at 7° from the normal to the ab plane, with a root mean square of 4.56. On their own k-mesh, these sums have 0.23 states per eV and atom at the Fermi level.", "The resistivity times λ is 16.3 × 10⁻¹⁶ Ω m² at 8° from a, 17.8 along b and 21.6 at 8° from the normal to the ab plane, with a harmonic mean of 18.3."]}, "run_times": {"this_property": ["r²SCAN single point with band energies, 3 runs (8 atoms, 350 k-points): from 10 s (bands at 320 k-points) to 15 s (bands at 462 k-points) on 16 vCPUs (AMD EPYC), summing to 36 s.", "BoltzTraP2, band interpolation and Boltzmann transport, 2 runs (8 atoms, 4 bands): 9 s (168 irreducible k-points) and 12 s (462 irreducible k-points) on 4 vCPUs (AMD EPYC).", "Together these used 11 vCPU-minutes."]}}